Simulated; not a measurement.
{"formula": "Mg2SiO4", "space_group": "Pnma", "property": "Seebeck coefficient against doping and temperature", "of": {"carriers": "electrons"}, "method": {"name": "Boltzmann equation at a constant relaxation time, on r²SCAN's bands with spin–orbit coupling", "program": "Our DFT code and BoltzTraP2 26.3.1", "known_error": "In our only tests with gaps over 1 eV in r²SCAN, on three oxides and TiCoSb, whose gaps reach 2.2 eV, it fell short of all 14 measured coefficients, typically by a third. Our checks add no k-points between the lines that a note describes, so a value can occasionally be off by several times what they show, above all where many bands cross near an edge, as in a supercell."}, "notes": ["Each mass is that of one parabolic band with as many electrons and the same conductivity or Seebeck coefficient.", "The values without an axis are for grains of all orientations side by side.", "While one sign of carrier conducts, the coefficient depends on how the relaxation time changes with energy, and not on its length. The second set of values has scattering in proportion to the density of states, which in doped crystals missed measurements by more, nearly always falling short, and sometimes had the wrong sign.", "The highest power factor is sought among the dopings of 10¹⁷ to 10²¹ per cm³ that give the coefficient the carriers' own sign, and leave the Fermi level within 0.5 eV of the gap.", "Doping only moves the Fermi level in the static crystal's bands, which is crude at 10²¹ per cm³. Phonon drag and polarons are left out, and whether the crystal can be so doped or so heated isn't calculated.", "The remaining notes are on the crystal's structure and ground state.", "The gap in r²SCAN is typically 20 to 30% too narrow, by our tests."], "caution": "Some of these results are doubtful; see the notes after them.", "values": {"net_doping_per_cm3": [1e+18, 1e+19, 1e+20, 1e+21], "seebeck_coefficient_microvolt_per_K": {"300 K": [-384, -195, -59, null], "600 K": [-474, -279, -110, null], "900 K": [-527, -331, -150, null]}, "seebeck_coefficient_with_scattering_by_density_of_states_microvolt_per_K": {"300 K": [-339, -155, -37, null], "600 K": [-427, -234, -76, null], "900 K": [-479, -283, -109, null]}, "seebeck_coefficient_by_axis_microvolt_per_K": {"a": {"300 K": [-384, -195, -59, null], "600 K": [-474, -279, -110, null], "900 K": [-528, -331, -151, null]}, "b": {"300 K": [-384, -195, -59, null], "600 K": [-474, -279, -110, null], "900 K": [-528, -331, -150, null]}, "c": {"300 K": [-384, -195, -59, null], "600 K": [-474, -279, -110, null], "900 K": [-527, -331, -150, null]}}, "conductivity_over_relaxation_time_1e18_per_ohm_m_s": {"300 K": [0.065, 0.65, 6.2, null], "600 K": [0.064, 0.63, 6.1, null], "900 K": [0.062, 0.62, 6.0, null]}, "conductivity_over_relaxation_time_by_axis_1e18_per_ohm_m_s": {"a": {"300 K": [0.063, 0.63, 6.0, null], "600 K": [0.061, 0.61, 5.9, null], "900 K": [0.06, 0.6, 5.8, null]}, "b": {"300 K": [0.067, 0.67, 6.4, null], "600 K": [0.065, 0.65, 6.3, null], "900 K": [0.064, 0.64, 6.2, null]}, "c": {"300 K": [0.065, 0.65, 6.2, null], "600 K": [0.064, 0.64, 6.2, null], "900 K": [0.062, 0.62, 6.1, null]}}, "fermi_level_above_the_conduction_band_bottom_eV": {"300 K": [-0.05, 0.02, 0.18, null], "600 K": [-0.15, -0.03, 0.16, null], "900 K": [-0.28, -0.1, 0.14, null]}, "conductivity_mass_in_electron_masses": {"300 K": [0.43, 0.44, 0.45, null], "600 K": [0.44, 0.44, 0.46, null], "900 K": [0.45, 0.46, 0.47, null]}, "seebeck_mass_in_electron_masses": {"300 K": [0.43, 0.43, 0.43, null], "600 K": [0.43, 0.43, 0.44, null], "900 K": [0.43, 0.43, 0.44, null]}, "highest_power_factor_over_relaxation_time_1e10_W_per_m_K2_s": {"300 K": 2.7, "600 K": 7.6, "900 K": 14}, "doping_at_that_power_factor_per_cm3": {"300 K": 3e+19, "600 K": 7e+19, "900 K": 1e+20}, "seebeck_coefficient_at_that_power_factor_microvolt_per_K": {"300 K": -130, "600 K": -131, "900 K": -133}, "gap_of_these_bands_eV": 5.66}, "structure": {"cell": {"a": 10.184, "b": 5.974, "c": 4.752}, "sites": [["Mg", "4a", 0, 0, 0], ["Mg", "4c", 0.2232, 0.25, 0.4913], ["Si", "4c", 0.4062, 0.25, 0.9259], ["O", "4c", 0.0535, 0.25, 0.7221], ["O", "4c", 0.4085, 0.25, 0.2659], ["O", "8d", 0.163, 0.5326, 0.2764]], "relaxed_in": "r²SCAN", "starting_structure": "a measured one from the Crystallography Open Database"}, "ground_state": {"method": "r²SCAN", "program": "our DFT code", "energy_above_hull_meV_per_atom": 0, "magnetic_order": "none"}, "notes_on_the_results": {"notes": ["The bands have a gap of 5.66 eV, against a gap of 5.66 eV without spin–orbit coupling.", "Within 0.3 eV of their bottom, the conduction bands have minima at Γ (one valley).", "The sums count the calculated bands' states within 1.2 eV of the band edges, with BoltzTraP2's limit on the Fermi function's argument (fd._FD_XMAX) set to 60. For the second set, our script finds the mean squared velocity at each energy in bins of 0.005 meV, on up to eight randomly shifted k-meshes.", "BoltzTraP2 interpolated the bands from 432 k-points that symmetry leaves distinct, and misses further points near the edges by about 1 meV. The crystal's lattice planes lie up to 10.2 Å apart, so each k-point near a band edge was put on a line of 16 across the zone, at right angles to those planes. As a check, the sums were repeated with lines of half as many, and with a Fourier series that is smoother from one line to the next, each time with other random shifts. That changes the given tables of Seebeck coefficients and conductivities by 2% or less, with a coefficient's size taken as at least 86 μV/K and at most 500.", "A null Seebeck coefficient at one doping is where the Fermi level would lie over 0.5 eV beyond the gap, which wasn't calculated.", "The remaining notes are on the crystal's structure and ground state.", "Only estimates put some other structures of this formula higher, so one may still be lower. They rest partly on a stored DFT result in ABINIT's r²SCAN, shifted by a fit to the scale of our DFT code's r²SCAN, and partly on structures that a learned potential relaxed, and DFT didn't."]}, "run_times": {"this_property": ["Our DFT code, r²SCAN+SOC single point with band energies, 5 runs (28 atoms, 36 k-points): from 17 s (bands at 27 k-points) to 2.5 min (bands at 170 k-points) on 16 vCPUs, summing to 5.0 min.", "BoltzTraP2, band interpolation and Boltzmann transport, 3 runs (28 atoms, 18 bands): from 24 s (234 irreducible k-points) to 29 s (432 irreducible k-points) on 4 vCPUs (AMD EPYC), summing to 81 s.", "BoltzTraP2, band interpolation and search for valleys (28 atoms, 18 bands, 97 irreducible k-points): 3 s on 4 vCPUs (AMD EPYC).", "Together these used 86 vCPU-minutes."]}}